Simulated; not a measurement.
{"formula": "Ta6MnSn2", "space_group": "P-62m", "property": "relaxed structure and formation energy", "method": {"name": "r²SCAN", "program": "our DFT code", "known_error": "On magnetic metals in our tests, it missed measured formation enthalpies by 0.08 eV per atom and volumes by 2% on average. Its competing phases and elements may have used any of our builds. Put on one zero, their energies agreed within 0.13 meV per atom in nine of ten, but about one magnetic run in fifty ended in another state."}, "notes": ["A learned potential took the relaxation's first steps, and DFT finished it. No distortion of lower symmetry was looked for, except any that an order of spins or orbitals brings, so the crystal may be unstable against one.", "The values with spin–orbit coupling rest on a further run, with no atom moved and the spins started along c. All the others leave it out. In our tests on six compounds, our DFT code and VASP differed by 0.01 eV per atom on average in the coupling's effect on the formation energy.", "The hull is built from a list of measured and predicted phases of these elements, in the same method. Most of those were relaxed by a learned potential and then loosely by DFT, which in a few left the potential's cell as it was.", "In our tests the cohesive energies of 22 transition metals missed by 0.4 eV per atom on average, and a compound carries its elements' errors in proportion.", "The states at the Fermi level are averaged over about 0.1 eV.", "A label such as Ta1 counts that element's sites, in the structure's order.", "Our list of phases has no other structure of this formula, so none was compared.", "r²SCAN puts grey tin, the reference for Sn, about 0.1 eV per atom too far below white tin, the metal (against the real difference in Mehl et al., arXiv:2010.07168). So a metal's formation energy can be about 0.1 eV too high for each Sn atom, as our fit to measured intermetallics also finds, with a wide scatter. That changes its energy above the hull only where elemental Sn is a competing phase.", "r²SCAN can give a metal moments that are too large, or that the real one lacks, and can choose the wrong order."], "values": {"formation_energy_eV_per_atom": 0.027, "energy_above_hull_meV_per_atom": 119, "cohesive_energy_eV_per_atom": 6.36, "band_gap_eV": 0.0, "states_at_fermi_level_per_eV_per_atom": 0.57, "unenhanced_sommerfeld_coefficient_mJ_per_K2_per_mol_of_atoms": 1.34, "density_g_per_cm3": 14.1, "volume_Å3_per_atom": 18.03, "magnetic_order": "ferromagnetic", "kind_of_order_is_decided_in_this_method": true, "net_moment_μB_per_formula_unit": 0.78, "formation_energy_with_spin_orbit_eV_per_atom": 0.012, "band_gap_with_spin_orbit_eV": 0.0, "states_at_fermi_level_with_spin_orbit_per_eV_per_atom": 0.58, "dimensions_of_bonding": 3, "is_polar": false, "nearest_neighbours_Å": {"Ta–Mn": 2.49, "Ta–Sn": 2.86}, "neighbours": {"Ta1": "4 Sn at 2.86 Å, 1 Mn at 2.89 Å and 8 Ta (4 at 3.03, 2 at 3.22 and 2 at 3.32 Å)", "Ta2": "2 Mn at 2.49 Å (83° apart), 2 Sn at 2.88 Å and 10 Ta (4 at 3.03, 4 at 3.22 and 2 at 3.32 Å)", "Mn": "9 Ta (6 at 2.49 and 3 at 2.89 Å)", "Sn": "9 Ta (6 at 2.86 and 3 at 2.88 Å) and 2 Sn at 3.32 Å"}, "shortest_distances_of_other_pairs_Å": {"Mn–Mn": 3.32}, "lowest_mixture_of_other_formulas": [{"formula": "Ta13Sn3", "space_group": "Pmmm", "share_of_atoms": 0.684, "formation_energy_eV_per_atom": -0.091, "structure_is_from": "our own calculations"}, {"formula": "TaMn", "space_group": "Pm-3m", "share_of_atoms": 0.222, "formation_energy_eV_per_atom": -0.131, "structure_is_by_analogy": true}, {"formula": "Sn", "share_of_atoms": 0.094}], "energy_above_that_mixture_meV_per_atom": 119}, "structure": {"cell": {"a": 7.51, "c": 3.322}, "sites": [["Ta", "3f", 0.3849, 0, 0], ["Ta", "3g", 0.7522, 0, 0.5], ["Mn", "1a", 0, 0, 0], ["Sn", "2d", "1/3", "2/3", 0.5]], "relaxed_in": "r²SCAN", "before_relaxation": {"source": "a calculated one from the Alexandria database", "space_group": "P-62m", "cell": {"a": 7.593, "c": 3.296}, "sites": [["Ta", "3f", 0.3817, 0, 0], ["Ta", "3g", 0.7519, 0, 0.5], ["Mn", "1a", 0, 0, 0], ["Sn", "2d", "1/3", "2/3", 0.5]]}}, "notes_on_the_results": {"notes": ["The formation energy is relative to bcc Ta, antiferromagnetic δ-Mn (lower in r²SCAN than its usual form) and grey Sn."]}, "run_times": {"relaxation_and_ground_state": ["The learned potential PET-OMat, first guess at the structure, which DFT may not use (9 atoms): 10 s on 4 vCPUs (Intel Xeon).", "Our DFT code, r²SCAN single point, 13 runs: from 9 s (9 atoms, 275 k-points, light settings) to 64 s (9 atoms, 720 k-points, spin-polarised) on 4 vCPUs (Intel Xeon), summing to 7.3 min.", "Our DFT code, r²SCAN single point, 4 runs (18 atoms, spin-polarised): from 22 s (198 k-points, light settings) to 36 s (360 k-points) on 16 vCPUs (AMD EPYC), summing to 1.9 min.", "Our DFT code, r²SCAN relaxation, 4 runs (spin-polarised): from 17 s (9 atoms, 735 k-points, 5 steps) to 29 s (9 atoms, 300 k-points, 8 steps) on 16 vCPUs (AMD EPYC), summing to 94 s.", "Our DFT code, r²SCAN single point, 3 runs (spin-polarised, light settings): from 73 s (36 atoms, 75 k-points) to 9.3 min (36 atoms, 144 k-points) on 16 vCPUs (AMD EPYC), summing to 13 min.", "Our DFT code, r²SCAN single point (18 atoms, 150 k-points, spin-polarised, light settings): 4.8 min on 4 vCPUs (Intel Xeon).", "Our DFT code, r²SCAN single point with band energies (9 atoms, 720 k-points, bands at 144 k-points, spin-polarised): 18 s on 16 vCPUs (AMD EPYC).", "Our DFT code, r²SCAN single point with density of states (9 atoms, 144 k-points, 1,152-point k-mesh for the density of states, spin-polarised): 9 s on 16 vCPUs (AMD EPYC).", "Our DFT code, r²SCAN+SOC single point with density of states (9 atoms, 144 k-points, 1,152-point k-mesh for the density of states): 23 s on 16 vCPUs (AMD EPYC).", "Together these used 5.3 vCPU-hours."]}}